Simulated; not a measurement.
{"formula": "Ag3Sn", "space_group": "Fm-3m", "property": "surface energy and work function", "of": {"face": "(1 1 0)", "termination": "Ag3Sn, with Ag3Sn at 2.38 Å beneath it as cut"}, "method": {"name": "r²SCAN on a slab", "program": "dft", "known_error": "In our r²SCAN tests, work functions were 0.2 eV too low on average and up to 0.7 (37 faces of 16 crystals), and five elements' mean surface energies within 21% of measurement; compounds' are untested."}, "notes": ["The surface stress is rough: in our test on one face of a metal, it went from 0.8 to 1.9 N/m with the mesh and the thickness.", "The cut breaks 25.0 Ag–Ag (2.91 to 3.36 Å) and 25.0 Ag–Sn (2.91 to 3.36 Å) bonds per nm², for the two new faces together.", "The slab is bare and stoichiometric. A learned potential (PET-OMat) chose its cut and starting positions, from which r²SCAN relaxed it, with its middle held. A reconstruction may have been missed, and no other thickness was tried.", "The values leave out spin–orbit coupling.", "The remaining notes are on the crystal's structure and ground state.", "r²SCAN puts grey tin, the reference for Sn, about 0.1 eV per atom too far below white tin, the metal (against the real difference in Mehl et al., arXiv:2010.07168). So a metal's formation energy can be about 0.1 eV too high for each Sn atom, as our fit to measured intermetallics also finds, with a wide scatter. That changes its energy above the hull only where elemental Sn is a competing phase."], "caution": "Some of these results are doubtful; see the notes after them.", "structure": {"cell": {"a": 6.723}, "sites": [["Ag", "4a", 0, 0, 0], ["Ag", "8c", 0.25, 0.25, 0.25], ["Sn", "4b", 0.5, 0.5, 0.5]], "relaxed_in": "r²SCAN", "starting_structure": "a calculated one from the Alexandria database", "slab": {"atoms": 28, "thickness_A": 16.6, "surface_cell": {"a": 4.75, "b": 6.72, "gamma": 90.0}}}, "values": {"surface_energy_J_per_m2": 0.67, "work_function_eV": 4.47, "tensile_surface_stress_averaged_over_directions_N_per_m": 1.9, "outer_atoms_move_out_from_slab_middle_A": {"Ag": -0.07, "Sn": 0.19}}, "ground_state": {"method": "r²SCAN", "program": "dft", "energy_above_hull_meV_per_atom": 55, "magnetic_order": "none"}, "notes_on_the_results": {"notes": ["Relaxed in a learned potential, the crystal itself gains a little by distorting, which may have lowered this surface energy by up to 0.06 J/m².", "The remaining notes are on the crystal's structure and ground state.", "Another structure of this formula, one built by analogy in space group Cmcm, lies 37 meV per atom below the crystal.", "Another structure of this formula, a measured one (COD 9011118) in space group Pmmn, lies 35 meV per atom below the crystal."]}, "run_times": {"this_property": ["The learned potential PET-OMat, first guess at the structure, which DFT may not use (4 atoms): 7 s on 4 vCPUs (AMD EPYC).", "The learned potential PET-OMat, screening and relaxations of candidate slabs, 3 runs (at most 112 atoms): from 38 s (1 face) to 69 s (8 faces) on 16 vCPUs, summing to 2.7 min.", "r²SCAN relaxation in a fixed cell, 5 runs (cell with vacuum, 4 steps): from 16 s (16 atoms, 64 k-points) to 54 s (40 atoms, 32 k-points) on 16 vCPUs (AMD EPYC), summing to 3.3 min.", "r²SCAN single point, 7 runs: from 18 s (16 atoms, 144 k-points, cell with vacuum) to 76 s (40 atoms, 72 k-points, cell with vacuum) on 16 vCPUs (AMD EPYC), summing to 5.6 min.", "r²SCAN single point, 2 runs (4 atoms): 26 s (2,448 k-points) and 70 s (3,024 k-points) on 4 vCPUs (AMD EPYC).", "Together these used 3.2 vCPU-hours.", "These runs were for 5 cuts of its faces together."]}}